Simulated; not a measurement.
{"formula": "PdPt2Al2", "space_group": "P4/mbm", "property": "plasma frequency and Fermi velocity", "method": {"name": "r²SCAN", "program": "The DFT code and BoltzTraP2 26.3.1", "known_error": "In our tests on 28 metals, its plasma frequencies missed the measured ones by 13% in the median and were mostly too high, most of all in the magnets Fe and FeSn, at 1.7 and 2.6 times the measured."}, "notes": ["BoltzTraP2 interpolated the bands from 345 irreducible k-points. The sums over the Fermi surface are at 300 K, without spin–orbit coupling. The plasma frequency is Drude's, unscreened. All electrons are taken to have one mean free path λ, which isn't calculated. Correlations that make electrons heavier are left out."], "structure": {"cell": {"a": 7.263, "c": 2.818}, "sites": [["Pd", "2a", 0, 0, 0], ["Pt", "4h", 0.1441, 0.6441, 0.5], ["Al", "4g", 0.3467, 0.8467, 0]], "relaxed_in": "r²SCAN", "starting_structure": "a calculated one from the Alexandria database"}, "values": {"plasma_frequency_eV": 5.05, "rms_fermi_velocity_1e5_m_per_s": 6.71, "resistivity_times_mean_free_path_1e-16_ohm_m2": 13.9, "lowest_plasma_frequency_eV": 4.5, "highest_plasma_frequency_eV": 6.01, "resistivity_times_mean_free_path_along_best_axis_1e-16_ohm_m2": 9.54, "resistivity_times_mean_free_path_along_worst_axis_1e-16_ohm_m2": 17.9}, "ground_state": {"method": "r²SCAN", "program": "dft", "energy_above_hull_meV_per_atom": 77, "magnetic_order": "none"}, "notes_on_the_results": {"notes": ["The plasma frequency is 4.50 eV in the ab plane and 6.01 along c, with a root mean square of 5.05. On their own k-mesh, these sums have 0.32 states per eV and atom at the Fermi level.", "The resistivity times λ is 17.9 × 10⁻¹⁶ Ω m² in the ab plane and 9.54 along c, with a harmonic mean of 13.9."]}, "run_times": {"this_property": ["r²SCAN single point with band energies (10 atoms, 288 k-points, bands at 66 k-points): 18 s on 4 vCPUs (Intel Xeon).", "r²SCAN single point with band energies, 4 runs (10 atoms, 288 k-points): from 8 s (bands at 345 k-points) to 16 s (bands at 320 k-points) on 16 vCPUs (Intel Xeon), summing to 48 s.", "BoltzTraP2, band interpolation and Boltzmann transport, 3 runs (10 atoms): from 6 s (7 bands, 66 irreducible k-points) to 7 s (8 bands, 345 irreducible k-points) on 4 vCPUs (AMD EPYC), summing to 19 s.", "Together these used 15 vCPU-minutes."]}}